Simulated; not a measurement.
{"formula": "Li2SrCu2N2", "space_group": "I4_1/amd", "property": "spin–orbit splittings at the band edges", "method": {"name": "r²SCAN with spin–orbit coupling", "program": "dft", "known_error": "In our tests on 11 semiconductors with no atom heavier than tellurium, r²SCAN's split-off energies were typically 5% under the measured ones (in Carrier and Wei, arXiv:cond-mat/0403409), while its gaps are usually too narrow, and its spin splittings have had only one test against measurement (Sakano et al., arXiv:1205.3005)."}, "notes": ["The bands, and so the gap, were made self-consistent with spin–orbit coupling, with no atom moved.", "The crystal has an inversion, which with time reversal keeps every level twofold, so no band's spins are split.", "Coordinates of k are in the reciprocal axes of the conventional cell."], "caution": "The crystal's structure or ground state is in some doubt; see the notes after the results.", "structure": {"origin_choice": 2, "cell": {"a": 3.681, "c": 27.804}, "sites": [["Li", "8e", 0, 0.25, 0.7722], ["Sr", "4a", 0, 0.75, 0.125], ["Cu", "8e", 0, 0.25, 0.3036], ["N", "8e", 0, 0.25, 0.0555]], "relaxed_in": "r²SCAN", "starting_structure": "a calculated one, made by putting other elements into a structure from the Materials Project or the Crystallography Open Database and relaxing it with the learned potential PET-OMat"}, "values": {"r²SCAN_gap_without_the_coupling_eV": 0.14, "r²SCAN_gap_with_the_coupling_eV": 0.12, "valence_top_at": "near k = (0.5, 0, 0)", "conduction_bottom_at": "zone-boundary point k = (0.5, 0.5, 0.5)", "valence_spin_splitting_meV": 0, "valence_spin_splitting_coefficient_α_eV_Å": 0, "conduction_spin_splitting_meV": 0, "conduction_spin_splitting_coefficient_α_eV_Å": 0}, "ground_state": {"method": "r²SCAN", "program": "dft", "energy_above_hull_meV_per_atom": 2, "magnetic_order": "none"}, "notes_on_the_results": {"notes": ["Without the coupling, neither edge is a threefold level that lies clear of the other bands, so no split-off energy is given.", "The remaining notes are on the crystal's structure and ground state.", "In r²SCAN, a gap as narrow as this crystal's is often half the real one, or less."]}, "run_times": {"this_property": ["r²SCAN+SOC single point with band energies (14 atoms, 81 k-points, with a search for the band edges over many further k-points): 10 s on 16 vCPUs (AMD EPYC)."]}}